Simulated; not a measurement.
{"material": "amorphous Ti₅₃Ta₃₀Nb₁₁Si₆ oxide", "nominal_atomic_percent": {"Nb": 3.43, "O": 68.8, "Si": 1.87, "Ta": 9.36, "Ti": 16.54}, "how_its_cells_were_made": "The learned potential PET-MAD-S 1.6 cooled 6 melts of about 98 atoms (starting temperature 3600 to 4300 K) at 79 to 95 K/ps, with its pressure corrected to DFT's, to 45% of their starting temperature, and then to 300 K in a few ps. VASP, in r²SCAN+rVV10 without spin, then relaxed each glass's atoms and volume at 0 K. Springs kept the hot anions from pairing. So fast a quench leaves more disorder than a real glass has, and the composition may really crystallise or unmix.", "cell": "Number 4 of 6. One cell's values scatter about the glass's.", "atoms_in_the_cell": {"Nb": 3, "O": 66, "Si": 2, "Ta": 9, "Ti": 16}, "structure": {"method": "A learned potential's quench, last relaxed in r²SCAN+rVV10 by our DFT code.", "cubic_cell_side_angstrom": 10.767, "positions_angstrom": {"Nb": [[4.88, 0.45, 2.14], [6.68, 4.78, 9.07], [2.04, 9.58, 6.75]], "O": [[8.93, 1.06, 6.93], [1.12, 7.77, 6.06], [6.64, 0.08, 8.09], [6.56, 10.58, 2.69], [10.57, 2.32, 1.84], [3.86, 9.7, 2.07], [10.27, 4.49, 8.12], [6.6, 6.52, 9.81], [7.83, 2.24, 2.01], [9.46, 6.89, 8.76], [8.74, 10.46, 4.8], [6.68, 2.71, 9.05], [1.9, 7.74, 3.37], [9.43, 6.62, 0.67], [0.82, 8.83, 8.18], [3.94, 3.55, 1.99], [0.53, 2.51, 5.95], [2.37, 4.79, 7.42], [4.92, 4.62, 8.33], [0.87, 6.11, 10.0], [1.68, 2.77, 3.26], [3.07, 4.16, 10.39], [8.84, 9.03, 7.07], [8.93, 1.77, 10.43], [2.45, 0.33, 7.76], [1.32, 2.37, 8.72], [0.46, 8.69, 1.04], [3.42, 6.55, 9.17], [5.18, 2.05, 6.58], [5.31, 8.95, 10.13], [8.03, 8.18, 2.12], [9.75, 1.76, 3.97], [4.2, 6.4, 6.55], [7.75, 5.16, 7.68], [1.08, 5.02, 4.34], [3.81, 4.11, 4.89], [6.89, 5.89, 1.67], [5.58, 7.35, 4.81], [1.95, 5.35, 1.81], [1.46, 10.54, 2.6], [6.14, 9.89, 5.69], [3.7, 8.78, 7.84], [7.8, 6.07, 4.27], [10.73, 3.77, 10.59], [2.65, 9.96, 10.15], [4.01, 1.73, 9.35], [9.21, 10.51, 1.84], [9.84, 6.46, 5.97], [4.58, 1.46, 3.66], [8.37, 9.04, 10.12], [7.08, 1.68, 4.61], [9.63, 4.7, 2.6], [10.01, 7.39, 3.4], [6.11, 3.92, 3.44], [2.96, 7.62, 0.61], [0.66, 10.43, 5.77], [5.73, 1.43, 0.62], [3.16, 1.41, 1.03], [8.19, 4.33, 10.36], [6.31, 8.09, 7.63], [4.28, 5.8, 3.13], [9.31, 3.96, 5.08], [3.39, 9.27, 5.45], [6.35, 4.46, 5.76], [0.8, 1.13, 0.03], [5.78, 3.95, 0.31]], "Si": [[3.71, 5.59, 7.88], [10.36, 2.26, 0.22]], "Ta": [[10.2, 7.82, 7.36], [8.19, 0.68, 3.21], [8.48, 6.33, 2.52], [0.62, 6.87, 4.45], [0.93, 3.57, 7.44], [9.86, 5.37, 9.98], [2.77, 4.39, 3.26], [5.03, 8.47, 6.19], [9.33, 8.83, 0.95]], "Ti": [[4.18, 2.89, 0.17], [7.36, 2.5, 0.31], [1.5, 1.35, 1.93], [5.63, 2.6, 4.85], [10.47, 3.48, 3.58], [10.16, 0.98, 5.64], [8.28, 5.16, 5.77], [2.34, 0.88, 9.5], [5.12, 5.54, 4.98], [3.62, 8.49, 9.7], [5.51, 4.8, 2.09], [6.8, 8.27, 9.36], [5.58, 1.53, 8.22], [2.37, 5.87, 0.09], [2.1, 8.83, 1.9], [7.73, 10.42, 6.56]]}}, "density": {"method": "The volume that VASP's r²SCAN+rVV10 gave after the learned potential's quench.", "known_error": "It was 4% from the measured density (root mean square) in 45 oxide glasses and dense films.", "g_per_cm3": 5.04}, "thermal_conductivity": {"method": "Calculated by the harmonic theory of Allen and Feldman, in r²SCAN+rVV10 without spin, by our plane-wave PAW DFT code. That relaxed the cell's atoms again at its volume, to 0.003 eV/Å, and found its force constants by perturbation theory, at 500 eV and Γ. They were interpolated to 4×4×4 wavevectors, with the long-ranged forces of the Born charges. A mode's diffusivity sums its couplings to the others by the heat flux, and we gave that sum's delta function a Gaussian's standard deviation of 1.2 meV, which is four spacings of the lower half of the modes. The modes have Bose–Einstein statistics, and the structure is frozen at every temperature. Anharmonicity, the long free paths of sound waves, any electrons' heat and a film's interfaces are left out.", "known_error": "It usually reads low, and it failed its check on films. For about 55 bulk oxide glasses at room temperature, it gave a median 0.8 of the measured value, and 0.65 to 1.1 for eight in ten. About a quarter of those were measured as diffusivities, which we multiplied by our own heat capacities. For 19 oxide and nitride films the median was 0.8 too, but that range was 0.5 to 1.6, and it predicted the changes between one laboratory's films no better than assuming none. In–Zn and In–Ga–Zn oxides read 0.45 to 0.75, and no oxide of Hf or Zr could be checked. Other temperatures are nearly unchecked, and the cold values can be much lower still, as Si₃N₄'s was at 100 K.", "at_300_k_w_per_m_k": 0.779, "along_x_y_and_z_at_300_k_w_per_m_k": [0.826, 0.74, 0.77], "by_temperature_w_per_m_k": {"100 K": 0.372, "150 K": 0.521, "200 K": 0.632, "250 K": 0.716, "300 K": 0.779, "400 K": 0.862, "500 K": 0.912, "600 K": 0.943}}, "dielectric_response": {"method": "Perturbation theory in r²SCAN+rVV10 by our DFT code, on a shifted 2×2×2 mesh, with the ions' part from the harmonic modes at Γ. One soft mode can dominate that part in a cell.", "known_error": "These weren't themselves checked against measurements. In 356 oxide cells both constants were a median 2% above those of a method in VASP, whose static constant erred by about 25% against measured oxides. That one was 1.6 to 1.8 times too high for five of nine films with much La or Zr, and only 0.4 to 0.6 of the four highest measured constants, those of Nb₂O₅, SrTa₂O₆, LaLuO₃ and a bismuth borate.", "electronic_dielectric_constant": 4.56, "static_dielectric_constant": 20.8, "mean_born_charges_e": {"Nb": 6.16, "O": -2.46, "Si": 3.92, "Ta": 6.23, "Ti": 5.01}}, "run_times": ["r²SCAN+rVV10 relaxation, perturbation theory with a field and Allen–Feldman sums in our DFT code (96 atoms): 507 s on 16 vCPUs (AMD EPYC)."]}